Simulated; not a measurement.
{"material": "amorphous W₅₉Mo₃₁B₁₀", "nominal_atomic_percent": {"B": 10.0, "Mo": 31.0, "W": 59.0}, "how_its_cells_were_made": "The learned potential PET-MAD-S 1.6 cooled 6 melts of about 100 atoms (starting temperature 4500 K) at 120 K/ps, with its pressure corrected to DFT's, to 45% of their starting temperature, and then to 300 K in a few ps. VASP, in r²SCAN at one k-point, without spin, then relaxed each glass's atoms and volume at 0 K. So fast a quench leaves more disorder than a real glass has, and the composition may really crystallise or unmix.", "cell": "Number 2 of 6. One cell's values scatter about the glass's.", "atoms_in_the_cell": {"B": 10, "Mo": 31, "W": 59}, "structure": {"method": "A learned potential's quench, relaxed in r²SCAN by VASP.", "cubic_cell_side_angstrom": 11.53, "positions_angstrom": {"B": [[10.37, 7.8, 11.19], [1.7, 0.49, 2.81], [0.64, 7.62, 5.88], [1.1, 0.19, 9.55], [4.06, 4.66, 6.05], [9.0, 0.37, 10.83], [4.7, 0.44, 3.9], [10.69, 9.25, 0.65], [4.7, 9.43, 2.65], [1.54, 2.93, 8.19]], "Mo": [[6.46, 11.01, 2.49], [1.39, 9.78, 6.1], [8.73, 2.5, 9.76], [11.37, 5.68, 6.54], [5.32, 9.48, 0.53], [2.82, 10.26, 3.86], [2.74, 10.76, 11.11], [10.53, 11.36, 6.29], [6.29, 6.63, 0.01], [8.49, 6.41, 7.19], [0.04, 9.94, 8.33], [9.15, 4.47, 5.76], [11.28, 11.41, 11.21], [0.15, 2.65, 9.95], [5.64, 9.85, 7.71], [9.24, 6.59, 1.52], [4.12, 4.66, 3.86], [3.03, 8.38, 1.25], [8.47, 10.19, 4.12], [8.57, 9.03, 8.0], [2.91, 1.65, 9.63], [1.73, 7.78, 7.99], [7.92, 11.02, 6.53], [7.55, 0.06, 9.07], [4.02, 8.44, 6.43], [4.28, 4.82, 1.24], [2.58, 6.51, 10.78], [1.42, 1.54, 0.68], [11.38, 10.78, 3.96], [6.63, 3.43, 0.41], [8.54, 6.98, 10.14]], "W": [[4.21, 2.39, 5.24], [1.39, 1.27, 4.9], [4.04, 8.36, 9.78], [10.19, 8.56, 5.72], [5.92, 2.45, 9.54], [6.99, 3.69, 4.47], [9.53, 1.77, 4.83], [1.95, 3.73, 6.05], [0.42, 7.31, 1.33], [8.07, 2.29, 7.23], [11.12, 1.54, 2.64], [6.12, 4.32, 7.11], [9.72, 2.16, 0.56], [8.88, 4.65, 0.04], [6.95, 0.68, 0.21], [5.44, 1.06, 7.47], [5.53, 9.89, 4.71], [5.33, 2.34, 2.65], [6.66, 8.09, 2.85], [11.0, 2.74, 7.06], [4.5, 4.81, 10.11], [11.5, 4.16, 1.46], [6.11, 7.12, 8.34], [2.47, 2.76, 2.74], [7.27, 4.76, 9.38], [2.07, 4.01, 11.45], [9.6, 9.71, 10.24], [1.32, 5.01, 8.67], [1.35, 0.88, 7.5], [3.71, 11.43, 5.97], [2.9, 10.41, 8.47], [10.22, 0.58, 8.76], [7.98, 1.68, 2.67], [11.05, 6.2, 3.83], [2.01, 5.64, 2.56], [4.13, 7.45, 3.49], [8.41, 6.58, 4.28], [0.94, 8.77, 10.58], [10.76, 7.36, 8.75], [0.06, 3.73, 4.32], [3.8, 3.22, 7.82], [5.04, 11.33, 10.06], [5.61, 6.26, 5.34], [3.76, 0.04, 1.82], [6.61, 1.06, 4.98], [4.21, 2.16, 0.23], [1.26, 8.22, 3.78], [7.18, 8.32, 5.94], [11.23, 5.74, 10.85], [2.45, 6.36, 5.51], [10.11, 8.66, 2.85], [9.23, 4.02, 2.93], [6.59, 5.38, 2.44], [8.11, 8.95, 0.81], [0.95, 10.21, 1.66], [3.75, 6.0, 7.85], [9.91, 4.69, 8.72], [6.82, 9.17, 10.03], [9.47, 11.05, 1.59]]}}, "density": {"method": "The volume that VASP's r²SCAN gave after the learned potential's quench.", "known_error": "Against 31 measured amorphous metals it was 3% high on average, and its root-mean-square error in a change was 9%.", "g_per_cm3": 15.1}, "resistivity": {"method": "Calculated by the Kubo–Greenwood formula, in r²SCAN without spin, by our plane-wave PAW DFT code, at 500 eV on a shifted 3×3×3 mesh. The formula's delta function is broadened to a half-width of 0.1 eV at 1/e of its height. The conductivity is averaged over the axes. The structure is VASP's relaxed one, with no thermal motion, so the temperature enters only by the Fermi function. Spin–orbit coupling, localisation beyond the cell, and a real sample's impurities, voids and surfaces are left out.", "known_error": "It narrowly missed our bar on 93 measured amorphous metals with under 40% of Mn, Fe and Co. It was about 10% low on average, and the root-mean-square error of the logarithm was 26% (32% among films), against 53% for one constant. By a split made afterwards, the 71 that are based on transition metals give 21% against 28%, with 83% of clearly different pairs in the right order, where our bar is 85%. All ten that measure over 300 µΩ cm came out at 0.4 to 0.7 of that. Only one of the 93 held nitrogen, and none was a boride or phosphide of an early transition metal.", "cautions": ["Some of these results are doubtful; see the notes after them."], "at_300_k_microohm_cm": 142.0, "at_other_broadenings_microohm_cm": {"0.05 eV": 149.0, "0.2 eV": 136.0, "0.4 eV": 131.0}, "notes_on_the_results": {"cautions": ["In this cell, the program found no broadening at which the conductivity is level at 300 K.", "Among the checked alloys that were calculated at 100 to 200 µΩ cm, one constant did as well as this method (22%), so a small difference from another such alloy may not be real."]}}, "density_of_states": {"method": "Our sums over the same levels, in r²SCAN without spin, by our plane-wave PAW DFT code, each broadened by exp(−x²/s²) with s = 0.15 eV, and counting both spins.", "known_error": "It wasn't checked against measurements. A measured Sommerfeld coefficient is larger than the bare one, by the electrons' coupling to vibrations and spins.", "at_the_fermi_level_per_ev_and_atom": 0.64}, "run_times": ["r²SCAN ground state and Kubo–Greenwood sums in our DFT code (100 atoms): 234 s on 16 vCPUs (AMD EPYC)."]}